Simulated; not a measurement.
{"formula": "PaCuP2", "space_group": "I4/mmm", "property": "orbital make-up of the electronic states", "method": {"name": "r²SCAN, with Löwdin's projections of the states", "program": "our DFT code", "known_error": "In our tests on 61 crystals, our DFT code and VASP agreed within 0.05 eV on a centre and 1 point on a share nine times in ten, but another choice of orbitals often changes a share by 10 to 60% of itself, and typically moves a centre by 0.1 eV, or by 0.3 for an early metal's d and 0.7 for a metal's p."}, "notes": ["Our DFT code projects the states on free atoms' orbitals, made orthogonal by Löwdin's method, and our own script averages over energy, so counts and shares are approximate.", "A shell's centre is the mean energy of the middle 80% of its filled states, over all its element's atoms, and its marks are the means around their 10% and 90% points. Its count includes its share of the bonds, so a formally empty shell has one too.", "Energies are from the Fermi level, and states are counted down to −12 eV, or −17 for Pa 6d and P 3p. A shell may have gaps between its marks, so its centre is a mean and needn't be a level. Weight in a distant band can pull a mark far out, and the centre too.", "In reality the 5f states of Pa are much changed by spin–orbit coupling and by correlation, which are left out, so their figures are only a rough guide.", "Densities of states are of both spins, and are converged to about 5%, except beside narrow peaks and in dips. Those at the Fermi level are averaged over about 0.1 eV, so beside a steep edge they take in its tail.", "The rest of the states lies in shells that aren't named, such as most elements' outer s, or in no orbital, as between the atoms. Most metals' empty p shells aren't projected on, so their neighbours' counts and shares take in part of that weight.", "The d shell of Pa is wide enough to take in part of the neighbours' states, so its weight in the filled states and at the Fermi level can be too high.", "The remaining notes are on the crystal's structure and ground state.", "Few compounds of Pa have been made, so a missing competing phase is likelier than usual.", "DFT can miss strong correlation in the 5f bands of protactinium, so the real states at the Fermi level may be quite different."], "structure": {"cell": {"a": 3.862, "c": 18.164}, "sites": [["Pa", "4e", 0, 0, 0.1083], ["Cu", "4d", 0, 0.5, 0.25], ["P", "4c", 0, 0.5, 0], ["P", "4e", 0, 0, 0.3294]], "relaxed_in": "r²SCAN", "starting_structure": "a calculated one from the Open Quantum Materials Database"}, "values": {"filled_shells": {"Pa 6d": {"electrons_per_atom": 3.1, "centre_eV": null, "lower_mark_eV": null, "upper_mark_eV": -1.6}, "Pa 5f": {"electrons_per_atom": 1.9, "centre_eV": -1.68, "lower_mark_eV": -5.0, "upper_mark_eV": -0.1}, "Cu 3d": {"electrons_per_atom": 9.7, "centre_eV": -4.17, "lower_mark_eV": -5.5, "upper_mark_eV": -2.7}, "P 3p": {"electrons_per_atom": 3.4, "centre_eV": -4.18, "lower_mark_eV": -6.7, "upper_mark_eV": -1.8}}, "states_at_the_fermi_level_per_eV_per_atom": 0.68, "mean_states_per_eV_per_atom_in_ranges_from_the_fermi_level": {"−1.5 to 0 eV": 0.29, "−0.3 to 0 eV": 0.48, "0 to 0.3 eV": 1.26, "0 to 1.5 eV": 1.94}, "shares_at_the_fermi_level_percent": {"Pa 5f": 70, "Pa 6d": 14, "P 3p": 7, "Cu 3d": 2, "the rest": 7}, "states_at_the_fermi_level_per_eV_per_atom_of_its_element": {"Pa 6d": 0.37, "Pa 5f": 1.9, "Cu 3d": 0.058, "P 3p": 0.1}}, "ground_state": {"method": "r²SCAN", "program": "our DFT code", "energy_above_hull_meV_per_atom": 42, "magnetic_order": "none"}, "notes_on_the_results": {"notes": ["Part of Pa 6d lies far down, among the s bands, which pull its lower mark down to −11.5 eV, and can pull its centre too, which comes out at −5.09 eV, so neither is given as a value.", "Within 1.5 eV of the Fermi level the density of states, per eV and atom and averaged over about 0.1 eV, is highest (2.74) at +0.95 eV. It stays above half of that from +0.18 to +1.48 eV. Within 1.5 eV of the Fermi level it is lowest (0.14) at −1.10 eV."]}, "run_times": {"this_property": ["Our DFT code, r²SCAN single point with density of states (8 atoms, 9×9×9 k-mesh, 17×17×17 k-mesh for the density of states): 30 s on 16 vCPUs (Intel Xeon)."]}}